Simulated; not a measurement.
{"formula": "Ba4Zr3O10", "space_group": "I4/mmm", "property": "band gap", "method": {"name": "HSE06, without phonons or spin–orbit coupling, but for the values that name the coupling", "program": "dft"}, "notes": ["Coordinates of k are in the reciprocal axes of the conventional cell."], "structure": {"cell": {"a": 4.204, "c": 30.258}, "sites": [["Ba", "4e", 0, 0, 0.2963], ["Ba", "4e", 0, 0, 0.4311], ["Zr", "2a", 0, 0, 0], ["Zr", "4e", 0, 0, 0.1399], ["O", "4c", 0, 0.5, 0], ["O", "4e", 0, 0, 0.0695], ["O", "4e", 0, 0, 0.2089], ["O", "8g", 0, 0.5, 0.139]], "relaxed_in": "r²SCAN", "starting_structure": "a calculated one from the Alexandria database"}, "values": {"band_gap_eV": 4.69, "gap_type": "indirect", "valence_top_at": "zone-boundary point k = (0.5, 0.5, 0)", "conduction_bottom_at": "Γ", "least_direct_gap_eV": 4.89, "least_direct_gap_at": "Γ", "band_gap_with_spin_orbit_eV": 4.68}, "ground_state": {"method": "r²SCAN", "program": "dft", "energy_above_hull_meV_per_atom": 0, "band_gap_eV": 3.73, "magnetic_order": "none"}, "notes_on_the_results": {"notes": ["The gap with spin–orbit coupling is HSE06's, less the 0.01 eV that the coupling takes from the gap in r²SCAN on this structure."], "on_the_method": {"known_error": "In our tests on crystals other than halides to which it gave 4 to 6 eV, HSE06 missed 14 measured band gaps by 0.4 eV on average, nearly always too narrow, and 28 edges of absorption by as much, either way."}}, "run_times": {"this_property": ["HSE06 single point with band energies (17 atoms, 25 k-points, bands at 3 k-points): 31 s on 16 vCPUs (AMD EPYC).", "r²SCAN+SOC single point with band energies (17 atoms, 49 k-points, with a search for the band edges): 93 s on 16 vCPUs (AMD EPYC).", "Together these used 33 vCPU-minutes.", "Of these, the runs added for a study of the band edges with spin–orbit coupling used 25 vCPU-minutes."]}}